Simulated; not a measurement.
{"formula": "Co8RuS8", "space_group": "Fm-3m", "property": "magnetic moments under pressure", "method": {"name": "r²SCAN, from cells of slightly less and more volume with the shape and atoms relaxed, at 0 K", "program": "dft", "known_error": "In our tests of r²SCAN on three strongly magnetic metals, the net moment's fall with pressure was within 12% of the measured one in two of them, but three times too small in YFe₂, and in 29 crystals whose d ln m/d ln V was 1 or more, another meta-GGA found no magnetic order in half, and typically differed by a factor of two in the rest."}, "notes": ["The remaining notes are on the crystal's structure and ground state.", "r²SCAN puts the magnetic metals Cr, Fe and Co too low in energy beside many of their compounds, so this crystal's energy above the hull may be too high."], "caution": "The crystal's structure or ground state is in some doubt; see the notes after the results.", "values": {"log_moment_slope_with_log_volume": 8.16, "hydrostatic_bulk_modulus_GPa": 126}, "structure": {"cell": {"a": 9.826}, "sites": [["Co", "32f", 0.3748, 0.3748, 0.3748], ["Ru", "4a", 0, 0, 0], ["S", "8c", 0.25, 0.25, 0.25], ["S", "24e", 0.2403, 0, 0]], "relaxed_in": "r²SCAN", "starting_structure": "a calculated one from the Materials Project"}, "ground_state": {"method": "r²SCAN", "program": "dft", "energy_above_hull_meV_per_atom": 17, "magnetic_order": "antiferromagnetic"}, "notes_on_the_results": {"notes": ["With 2% less and more volume (steps of 0.02 in ln V), and the shape and atoms relaxed, in the same magnetic order, the pressure changes by +2.65 and −2.37 GPa, which is a bulk modulus of 126 GPa.", "The integral of the spin density's size, which is 0.34 μB per atom, changes by −17.00% when squeezed and by +15.62% when stretched, so d ln m/d ln V is 8.16.", "The remaining notes are on the crystal's structure and ground state.", "DFT often gives a metal weak moments that the real one lacks, so this one's may not be real.", "In its magnetic order, a distortion strains the crystal by up to 0.3%, which is averaged out in the structure that is given."]}, "run_times": {"this_property": ["r²SCAN relaxation in a fixed cell, 6 runs (34 atoms, 192 k-points, spin-polarised): from 88 s (2 steps) to 2.8 min (4 steps) on 16 vCPUs (AMD EPYC), summing to 13 min."]}}